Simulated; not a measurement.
{"formula": "TbTaO4", "space_group": "C2/c", "property": "point defect", "of": {"defect": "interstitial O"}, "method": {"name": "HSE06 supercell at one k-point, with the atoms held where r²SCAN left them after a search in PBEsol, and corrected for its size", "program": "VASP 6.6.1, with our DFT code for the band gap and the permittivities, and pydefect 0.10.1 for the correction"}, "notes": ["Charges from +2 to −2 were calculated, in a supercell of 60 atoms whose images lie 9.9 Å apart. There, at one mean-value k-point, away from Γ, VASP relaxed 17 defect structures with PBEsol, and then, with r²SCAN, the best at each charge that the defect held. A relaxation stops, often at its first step in the second functional, once it is predicted to gain under 4 meV more in the first or 8 meV in the second, and that gain is counted. One that runs out of steps may have up to 50 meV left. The size correction (after Kumagai and Oba) uses a static permittivity of 13 to 30 by axis.", "A real Tb ion may take a hole itself, and turn tetravalent, so a state or level that has holes on other atoms may not be real.", "Only its likeliest places were calculated, so a lower one may have been missed. Only the nearest neighbours are listed, so longer bonds may be left out.", "In such a compound of Ta, HSE06's gap may be too wide as well as too narrow, and the levels' depths err with it.", "The remaining notes are on the crystal's structure and ground state.", "Tb is calculated as trivalent, with its 4f electrons held in the core, so their moment and levels are left out. Its PAW file is pslibrary's, regenerated with an added f projector that was set by agreement with VASP.", "Tb's filled 4f level can really lie above the anions' bands, and narrow the gap greatly.", "The gap in r²SCAN is usually too narrow, unless a real 4f level lies inside it.", "The ground state's values with spin–orbit coupling are our DFT code's without it, plus the changes that VASP finds in r²SCAN, since our DFT code can't add it with our PAW files that hold 4f electrons in the core."], "caution": "Some of these results are doubtful; see the notes after them.", "values": {"host_band_gap_eV": 5.71, "stable_charges": [2, 0, -2], "transition_levels": [{"charges": "+2/0", "above_valence_band_eV": 0.82, "below_conduction_band_eV": 4.88}, {"charges": "0/-2", "above_valence_band_eV": 2.83, "below_conduction_band_eV": 2.88}]}, "structure": {"cell": {"a": 7.01, "b": 10.995, "c": 5.07, "beta": 130.61}, "sites": [["Tb", "4e", 0, 0.1313, 0.25], ["Ta", "4e", 0, 0.6017, 0.25], ["O", "8f", 0.1564, 0.2905, 0.6602], ["O", "8f", 0.2421, 0.4686, 0.21]], "relaxed_in": "r²SCAN", "starting_structure": "a calculated one from the Materials Project"}, "ground_state": {"method": "r²SCAN", "program": "our DFT code", "energy_above_hull_meV_per_atom": 0, "magnetic_order_without_4f_moments": "none"}, "notes_on_the_results": {"notes": ["VASP then ran HSE06 on six of the defect's structures and on the perfect cell, with the atoms held. Those are the states that were stable in r²SCAN or might become so, and the hybrid hasn't tested any other charge. The valence-band top is the perfect cell's highest level, moved by r²SCAN's step from its k-point to the true top, and the gap of 5.7 eV is HSE06's by our DFT code. These values leave out spin–orbit coupling, which narrows the ground state's gap by 0.04 eV. The 4f electrons of Tb are held in the core, so any band edge, level or trapping that they would bring is left out.", "As the Fermi level rises through the gap, the defect's charge goes from +2 to 0, then −2. (+2/0) lies 0.82 eV above the valence-band top and 4.88 eV below the conduction-band bottom. It takes more than one electron at once (negative U), and there the charge +1 lies 0.14 eV higher. (0/−2) lies 2.83 eV above the valence-band top and 2.88 eV below the conduction-band bottom. It takes more than one electron at once (negative U), and there the charge −1 lies 0.33 eV higher.", "Counting from the valence-band top, the study from r²SCAN's energies, in the same gap, has (+2/+1) at 0.68 eV; (+1/0) at 0.87 eV; (0/−2) at 2.74 eV.", "At a charge of −2, it has 1 Ta at 2.02 Å, 3 O at 2.24 to 2.41 Å and 3 Tb at 2.31 to 2.48 Å. At a charge of 0, it has 1 O at 1.50 Å. At a charge of +2, it has 2 O at 1.46 to 1.51 Å.", "At a charge of +1, HSE06 leaves a force of 2.1 eV/Å, net of any in the perfect cell, on an atom of a localised state that misses being stable by 0.14 eV, so that state might gain up to some tenths of an eV by relaxing.", "Another form of this crystal is 4 meV per atom lower, so this one may be unstable to a distortion that this supercell can't hold."], "on_the_method": {"known_error": "This sort of defect wasn't checked systematically, but donors' levels deeper than 0.1 eV were 0.3 eV from measured ones on average, and anion vacancies' 0.5 eV."}}, "run_times": {"this_property": ["Our DFT code, r²SCAN single point (12 atoms, 75 k-points): 6 s on 4 vCPUs (AMD EPYC).", "Our DFT code, HSE06 single point with band energies (12 atoms, 45 k-points, bands at 5 k-points): 50 s on 16 vCPUs (AMD EPYC).", "Our DFT code, r²SCAN single point with band energies (12 atoms, 128 k-points, bands at 4 k-points): 6 s on 4 vCPUs (AMD EPYC).", "Our DFT code, r²SCAN DFPT Γ-point phonons, permittivity and Born charges with their ground state (12 atoms, 75 k-points, 144-point k-mesh for the field's response in a reduced basis, 672-point k-mesh for the sum of the electric susceptibility): 3.7 min on 16 vCPUs (AMD EPYC).", "pydefect, finite-size charge corrections, 30 runs: 1 to 3 s each on 4 vCPUs, summing to 61 s.", "Its runs, timed or not, include those on the perfect crystal, and the semilocal search for the defect's structures."]}}